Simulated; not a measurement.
{"formula": "ZnNi2O4", "space_group": "I4_1/amd", "property": "electric field gradients and quadrupole couplings", "method": {"name": "r²SCAN+U (U = 2.4 eV on Ni)", "program": "our DFT code", "known_error": "In our tests on 74 crystals, none a known magnet or with a U, 83 quadrupole couplings lay typically 10% from the measured ones, but small ones can be far off, and in four salts with nearly degenerate d orbitals Fe's Mössbauer splittings were mostly 1.6 to 3 times too large."}, "notes": ["The gradients are for atoms at rest. Vzz is the tensor's principal value of largest size. A coupling is the size of eQVzz/h, for the isotope's tabulated quadrupole moment Q (Stone, IAEA, INDC(NDS)-0833, 2021).", "The gradient at Ni is less sure than the known error says. In our repeats of gradients over 0.3 × 10²¹ V/m² that passed our other checks, our DFT code's and VASP's sizes differed by over a quarter at 17 of 48 sites of Ni and 12 of 44 of Ir, against 4% of all others.", "The gradients are those of the magnetic state, whose order, uneven filling of the orbitals or slight distortion can give a site a gradient or an asymmetry that the structure's symmetry forbids. Where it makes a site's atoms differ, the largest is given. An NQR line leaves out the hyperfine field of that order, which would split it.", "The remaining notes are on the crystal's structure and ground state.", "In our tests on oxides, the gap in r²SCAN with a U missed measured ones by 0.5 eV on average, and was about as often too wide as too narrow.", "r²SCAN+U can choose the wrong magnetic order, or give one to a crystal that really has none.", "With a U, an order of the d orbitals can distort a crystal far more than it really does."], "caution": "The crystal's structure or ground state is in some doubt; see the notes after the results.", "structure": {"origin_choice": 2, "cell": {"a": 5.602, "c": 8.801}, "sites": [["Zn", "4a", 0, 0.75, 0.125], ["Ni", "8d", 0, 0, 0.5], ["O", "16h", 0, 0.0241, 0.2618]], "relaxed_in": "r²SCAN+U (U = 2.4 eV on Ni)", "starting_structure": "a calculated one from the Materials Project"}, "values": {"sites": {"Zn": {"Vzz_1e21_V_per_m2": -1.07, "asymmetry": 0.0, "Vzz_axis": "along c", "isotope": "67Zn", "quadrupole_coupling_size_MHz": 3.17, "highest_NQR_line_MHz": 0.951}, "Ni": {"Vzz_1e21_V_per_m2": -4.75, "asymmetry": 0.28, "isotope": "61Ni", "quadrupole_coupling_size_MHz": 18.6, "highest_NQR_line_MHz": 9.44}, "O": {"Vzz_1e21_V_per_m2": -4.79, "asymmetry": 0.12, "isotope": "17O", "quadrupole_coupling_size_MHz": 2.96, "highest_NQR_line_MHz": 0.886}}}, "ground_state": {"method": "r²SCAN+U", "program": "our DFT code", "energy_above_hull_meV_per_atom": 0, "magnetic_order": "ferromagnetic", "kind_of_order_is_decided_in_this_method": false}, "notes_on_the_results": {"notes": ["The remaining notes are on the crystal's structure and ground state.", "The crystal's relaxation began in space group Fd-3m with 14 atoms in the primitive cell, and didn't keep that symmetry.", "The magnetic order is undecided, since the lowest states are too close to rank with confidence.", "The electrons with a U may settle in several states, and this is the lowest that a search found in this cell."]}, "run_times": {"this_property": ["Our DFT code, r²SCAN+U single point with electric field gradients, 2 runs (14 atoms, spin-polarised): 24 s (9×9×9 k-mesh) and 40 s (1,600 k-points) on 16 vCPUs (AMD EPYC)."]}}